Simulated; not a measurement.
{"formula": "Ga2GeS", "space_group": "I-42d", "property": "lattice thermal conductivity", "of": {"temperature_K": 300}, "method": {"name": "the phonons' Boltzmann equation with three-phonon, four-phonon and isotope scattering, and wave-like tunnelling between branches, on forces from r²SCAN", "program": "The DFT code, phono3py 4.13 and FourPhonon 1.3, with our own scripts for the force constants", "known_error": "In our test of r²SCAN near 300 K on 44 crystals that are bonded in three dimensions, it lay typically 13% above single crystals' measured values and 50% above polycrystals', and one in ten was off by a factor of 2."}, "notes": ["The crystal is taken as perfectly ordered, and any mixing of its elements on one kind of site, as in a solid solution, would usually lower the conductivity, and greatly if their masses differ widely.", "The conductivity is a mean over directions, for the perfect lattice as it is at 0 K, whether or not that survives to this temperature.", "The force constants were fitted to the forces in 140 randomly displaced supercells, with Born charges found by perturbation theory with r²SCAN.", "The strongest bonds set the cubic forces' share, which says little of a loosely held atom.", "The carriers' medians are weighted by the heat that each mode carries, and that of the free path needn't be the product of the other two. These medians follow whichever modes still carry the heat, so more scattering can raise them.", "Branches are counted from the lowest at each wavevector.", "The phonons' mesh has 1,210 wavevectors, and a listed mode's share of the heat is that of all its equivalent wavevectors together. The modes nearest Γ also stand for the longer waves that the mesh misses, so their shares, and those of the lowest frequencies, depend on the mesh.", "Tunnelling between branches is in the conductivity, and is left out of the shares of the heat and of the medians.", "The grains' walls are taken to scatter every phonon. The values by axis within one grain have the bulk crystal's tunnelling.", "Wavevectors q are in the reciprocal axes of the conventional cell.", "The remaining notes are on the crystal's structure and ground state.", "The gap in r²SCAN is typically 20 to 30% too narrow, by our tests."], "values": {"conductivity_W_per_m_K": 9.3, "conductivity_by_axis_W_per_m_K": {"a": 9.3, "b": 9.3, "c": 9.3}, "isotopically_pure_conductivity_W_per_m_K": 9.5, "conductivity_in_100_nm_grains_W_per_m_K": 4.6, "conductivity_by_axis_within_one_100_nm_grain_W_per_m_K": {"a": 4.7, "b": 4.7, "c": 4.5}, "frequency_below_which_heat_is_carried_in_100_nm_grains_cm-1": {"50%": 61, "90%": 130}, "percent_of_heat_by_the_lowest_three_branches_in_100_nm_grains": 67, "lattice_thermal_diffusivity_mm2_per_s": 5.4, "isochoric_heat_capacity_MJ_per_m3_K": 1.73, "heat_carriers": {"median_free_path_nm": 110, "median_speed_km_per_s": 2.5, "median_lifetime_ps": 41, "percent_of_heat_capacity_that_carries_half_the_heat": 0.97}, "frequency_below_which_heat_is_carried_cm-1": {"50%": 47, "90%": 114}, "percent_of_heat_by_frequency_cm-1": {"0 to 20": 11, "20 to 40": 28, "40 to 60": 30, "60 to 80": 14, "80 to 100": 4, "100 to 120": 5, "120 to 140": 3, "over 140": 4}, "percent_of_heat_by_branch": {"1": 35, "2": 24, "3": 23, "4": 2, "5": 1, "6": 2, "7 to 24": 13}, "modes_that_carry_the_most_heat": [{"branch": 3, "at": "q = (1/11, 0, 0)", "equivalent_wavevectors": 4, "frequency_cm-1": 25, "speed_km_per_s": 4.6, "lifetime_ps": 160, "percent_of_heat": 4.9}, {"branch": 1, "at": "q = (1/11, 0, 1/5)", "equivalent_wavevectors": 8, "frequency_cm-1": 19, "speed_km_per_s": 2.3, "lifetime_ps": 300, "percent_of_heat": 4.3}, {"branch": 3, "at": "q = (1/11, 0, 1/5)", "equivalent_wavevectors": 8, "frequency_cm-1": 40, "speed_km_per_s": 4.8, "lifetime_ps": 47, "percent_of_heat": 3.0}, {"branch": 3, "at": "q = (1/11, 1/11, 0)", "equivalent_wavevectors": 4, "frequency_cm-1": 40, "speed_km_per_s": 5.0, "lifetime_ps": 71, "percent_of_heat": 2.3}, {"branch": 3, "at": "q = (0, 0, 1/5)", "equivalent_wavevectors": 2, "frequency_cm-1": 28, "speed_km_per_s": 4.7, "lifetime_ps": 120, "percent_of_heat": 2.1}, {"branch": 2, "at": "q = (1/11, 0, 0)", "equivalent_wavevectors": 4, "frequency_cm-1": 18, "speed_km_per_s": 3.2, "lifetime_ps": 130, "percent_of_heat": 2.0}, {"branch": 1, "at": "q = (2/11, 1/11, 1/5)", "equivalent_wavevectors": 16, "frequency_cm-1": 33, "speed_km_per_s": 2.5, "lifetime_ps": 71, "percent_of_heat": 1.8}, {"branch": 3, "at": "q = (1/11, 1/11, 1/5)", "equivalent_wavevectors": 8, "frequency_cm-1": 51, "speed_km_per_s": 5.0, "lifetime_ps": 29, "percent_of_heat": 1.8}], "heat_capacity_weighted_anharmonic_linewidth_percent_of_frequency": 1.6, "cubic_forces_at_classical_thermal_displacements_percent_of_harmonic": 18, "four_phonon_percent_of_heat_carrying_phonons_scattering": 8, "tunnelling_percent_of_conductivity": 2}, "structure": {"cell": {"a": 5.582, "c": 11.331}, "sites": [["Ga", "8d", 0.2438, 0.25, 0.125], ["Ge", "4a", 0, 0, 0], ["S", "4b", 0, 0, 0.5]], "relaxed_in": "r²SCAN", "starting_structure": "a calculated one from the Alexandria database"}, "ground_state": {"method": "r²SCAN", "program": "dft", "energy_above_hull_meV_per_atom": 11, "magnetic_order": "none"}, "notes_on_the_results": {"notes": ["The conductivity would be 9% higher without four-phonon scattering, and unchanged in the relaxation-time approximation.", "Our own correction for the longest sound waves, which phono3py's mesh samples poorly, gives 12% of the conductivity.", "Tunnelling isn't calculated again for the mean values without four-phonon scattering, with one isotope of each element and in grains, but is held at 0.21 W/(m K).", "By the fitted force constants, the lowest optical mode at Γ is 79 cm⁻¹, moving the atoms mostly perpendicular to c, with 72% of its kinetic energy on Ga and 22% on Ge; and the lowest mode of the waves that double the cell, at q = (1/2, 1/2, 0), is 60 cm⁻¹, moving the atoms mostly perpendicular to c, with 63% of its kinetic energy on Ga and 27% on Ge.", "A separate calculation of its harmonic spectrum, by frozen waves, found no imaginary mode at its own wavevectors."]}, "run_times": {"this_property": ["Drawing of randomly displaced supercells: 1 s on 4 vCPUs (AMD EPYC).", "r²SCAN single point, 54 runs: from 8 s (40 atoms, 9 k-points) to 22 s (40 atoms, 24 k-points) on 16 vCPUs (AMD EPYC), summing to 11 min.", "r²SCAN single point, 90 runs: from 11 s (24 atoms, 12 k-points) to 35 s (32 atoms, 12 k-points) on 4 vCPUs (AMD EPYC), summing to 36 min.", "r²SCAN DFPT permittivity and Born charges with their ground state (8 atoms, 147 k-points, 980-point k-mesh for the density and further k-points of its own for the field's response): 35 s on 16 vCPUs (AMD EPYC).", "phono3py and FourPhonon, phonon Boltzmann transport with three-phonon scattering and randomly sampled four-phonon processes, after a fit of force constants to given forces (8 atoms, 1,210 three-phonon q-points): 2.5 min on 16 vCPUs (Intel Xeon).", "Together these used 6.1 vCPU-hours."]}}